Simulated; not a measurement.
{"formula": "SrAu2GaAl", "space_group": "P4/nmm", "property": "plasma frequency and Fermi velocity", "method": {"name": "r²SCAN", "program": "The DFT code and BoltzTraP2 26.3.1", "known_error": "In our tests on 28 metals, its plasma frequencies missed the measured ones by 13% in the median and were mostly too high, most of all in the magnets Fe and FeSn, at 1.7 and 2.6 times the measured."}, "notes": ["BoltzTraP2 interpolated the bands from 1560 irreducible k-points. The sums over the Fermi surface are at 300 K, without spin–orbit coupling. The plasma frequency is Drude's, unscreened. All electrons are taken to have one mean free path λ, which isn't calculated. Correlations that make electrons heavier are left out."], "caution": "The crystal's structure or ground state is in some doubt; see the notes after the results.", "structure": {"origin_choice": 2, "cell": {"a": 4.51, "c": 10.482}, "sites": [["Sr", "2c", 0.25, 0.25, 0.2541], ["Au", "2a", 0.75, 0.25, 0], ["Au", "2c", 0.25, 0.25, 0.6338], ["Ga", "2b", 0.75, 0.25, 0.5], ["Al", "2c", 0.25, 0.25, 0.8779]], "relaxed_in": "r²SCAN", "starting_structure": "a calculated one from the Open Quantum Materials Database"}, "values": {"plasma_frequency_eV": 5.16, "rms_fermi_velocity_1e5_m_per_s": 7.18, "resistivity_times_mean_free_path_1e-16_ohm_m2": 13.6, "lowest_plasma_frequency_eV": 3.29, "highest_plasma_frequency_eV": 5.88, "resistivity_times_mean_free_path_along_best_axis_1e-16_ohm_m2": 10.6, "resistivity_times_mean_free_path_along_worst_axis_1e-16_ohm_m2": 32.4}, "ground_state": {"method": "r²SCAN", "program": "dft", "energy_above_hull_meV_per_atom": 14, "magnetic_order": "none"}, "notes_on_the_results": {"notes": ["The plasma frequency is 5.88 eV in the ab plane and 3.29 along c, with a root mean square of 5.16. On their own k-mesh, these sums have 0.42 states per eV and atom at the Fermi level.", "The resistivity times λ is 10.6 × 10⁻¹⁶ Ω m² in the ab plane and 32.4 along c, with a harmonic mean of 13.6.", "The remaining notes are on the crystal's structure and ground state.", "Another structure of this formula, one from OQMD in space group P4/nmm too but with its atoms arranged differently, lies 11 meV per atom below the crystal."]}, "run_times": {"this_property": ["r²SCAN single point with band energies (10 atoms, 216 k-points, bands at 50 k-points): 19 s on 4 vCPUs (AMD EPYC).", "r²SCAN single point with band energies, 9 runs (10 atoms, 216 k-points): from 10 s (bands at 105 k-points) to 28 s (bands at 320 k-points) on 16 vCPUs (AMD EPYC), summing to 3.4 min.", "BoltzTraP2, band interpolation and Boltzmann transport, 5 runs (10 atoms): from 6 s (8 bands, 50 irreducible k-points) to 17 s (8 bands, 1,560 irreducible k-points) on 4 vCPUs (AMD EPYC), summing to 46 s.", "Together these used 58 vCPU-minutes."]}}